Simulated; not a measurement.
{"formula": "CsTlFe2Br8", "space_group": "P-1", "property": "relaxed structure and formation energy", "method": {"name": "r²SCAN+U+rVV10 (U = 2.5 eV on Fe)", "program": "our DFT code", "known_error": "On oxides and halides with a U in our tests, it missed measured formation enthalpies by 0.03 eV per atom and volumes by 2% on average. Its competing phases and elements may have used any of our builds. Put on one zero, their energies agreed within 0.13 meV per atom in nine of ten, but about one magnetic run in fifty ended in another state."}, "notes": ["A learned potential took the relaxation's first steps, and DFT finished it. No distortion of lower symmetry was looked for, except any that an order of spins or orbitals brings, so the crystal may be unstable against one.", "The values with spin–orbit coupling rest on a further run, with no atom moved and the spins started along c. All the others leave it out. In our tests on six compounds, our DFT code and VASP differed by 0.01 eV per atom on average in the coupling's effect on the formation energy.", "The hull is built from a list of measured and predicted phases of these elements, in the same method. Most of those were relaxed by a learned potential and then loosely by DFT, which in a few left the potential's cell as it was.", "The energies of the metals with a U, and of O₂, F₂ and Cl₂, each have a shift that is fitted to measured formation enthalpies.", "A label such as Br1 counts that element's sites, in the structure's order.", "The formation energy is relative to bcc Cs, hcp Tl, Fe's fitted energy and solid Br₂.", "Our list of phases has no other structure of this formula, so none was compared.", "Its gap is called direct or indirect in the zone of the magnetic cell, which is twice as large as the crystal's primitive cell and folds its bands.", "In our tests on five chlorides and bromides, the gap in r²SCAN with a U was up to 1.5 eV too narrow.", "r²SCAN+U+rVV10 can choose the wrong magnetic order, or give one to a crystal that really has none."], "values": {"formation_energy_eV_per_atom": -0.945, "energy_above_hull_meV_per_atom": 41, "band_gap_eV": 2.16, "gap_is_direct": false, "least_direct_gap_eV": 2.18, "density_g_per_cm3": 4.09, "volume_Å3_per_atom": 36.83, "magnetic_order": "antiferromagnetic", "kind_of_order_is_decided_in_this_method": true, "net_moment_μB_per_formula_unit": 0.0, "formation_energy_with_spin_orbit_eV_per_atom": -0.927, "band_gap_with_spin_orbit_eV": 2.12, "dimensions_of_bonding": 3, "is_polar": false, "nearest_neighbours_Å": {"Fe–Br": 2.34, "Tl–Br": 3.27, "Cs–Br": 3.55}, "neighbours": {"Cs": "8 Br at 3.55 to 3.75 Å", "Tl": "8 Br at 3.27 to 3.86 Å", "Fe": "4 Br (1 at 2.34 and 3 at 2.36 Å) [FeBr₄ tetrahedron, angles 107 to 116°]", "Br1 and Br2": "1 Fe at 2.36 Å, 1 Tl at 3.27 to 3.49 Å and 1 Cs at 3.55 to 3.74 Å", "Br3": "1 Fe at 2.34 Å and 2 Tl at 3.44 and 3.86 Å", "Br4": "1 Fe at 2.36 Å and 2 Cs at 3.71 and 3.75 Å"}, "lowest_mixture_of_other_formulas": [{"formula": "Cs3Fe2Br9", "space_group": "P6_3/mmc", "share_of_atoms": 0.389, "formation_energy_eV_per_atom": -1.343}, {"formula": "FeBr2", "space_group": "P-3m1", "share_of_atoms": 0.25, "formation_energy_eV_per_atom": -0.838, "structure_is_from": "the Materials Project"}, {"formula": "TlBr3", "space_group": "C2/m", "share_of_atoms": 0.222, "formation_energy_eV_per_atom": -0.577, "structure_is_by_analogy": true}, {"formula": "TlFeBr3", "space_group": "Pnma", "share_of_atoms": 0.139, "formation_energy_eV_per_atom": -0.907, "structure_is_from": "the Materials Project"}], "energy_above_that_mixture_meV_per_atom": 41}, "structure": {"cell": {"a": 6.339, "b": 6.538, "c": 11.238, "alpha": 88.21, "beta": 86.86, "gamma": 71.87}, "sites": [["Cs", "1a", 0, 0, 0], ["Tl", "1b", 0, 0, 0.5], ["Fe", "2i", 0.4772, 0.4211, 0.2623], ["Br", "2i", 0.1366, 0.6355, 0.7379], ["Br", "2i", 0.2952, 0.7951, 0.2597], ["Br", "2i", 0.3794, 0.273, 0.4416], ["Br", "2i", 0.4073, 0.2733, 0.0855]], "relaxed_in": "r²SCAN+U+rVV10 (U = 2.5 eV on Fe)", "before_relaxation": {"source": "a calculated one from the Alexandria database", "space_group": "C2/m", "cell": {"a": 11.491, "b": 7.898, "c": 11.425, "beta": 96.16}, "sites": [["Cs", "2a", 0, 0, 0], ["Tl", "2c", 0, 0, 0.5], ["Fe", "4i", 0.419, 0, 0.7348], ["Br", "4i", 0.294, 0, 0.5587], ["Br", "4i", 0.3239, 0, 0.9072], ["Br", "8j", 0.0414, 0.2578, 0.7361]]}}, "notes_on_the_results": {"notes": ["The crystal's relaxation began in space group C2/m with 12 atoms in the primitive cell, and didn't keep that symmetry.", "Through its 8 Br, Tl shares edges with 2 Tl and 2 Fe, and corners with 4 Fe. Through its 4 Br, Fe shares an edge with 1 Tl, and corners with 2 Tl. That count leaves out Cs.", "Occupations of the d shells' natural orbitals, out of 1 for each spin, with U = 2.5 eV on Fe: Fe, majority 1.00 × 5 and minority 0.28, 0.27, 0.25, 0.12 × 2."]}, "run_times": {"relaxation_and_ground_state": ["The learned potential PET-OMat, first guess at the structure, which DFT may not use (12 atoms): 16 s on 4 vCPUs (AMD EPYC).", "Our DFT code, r²SCAN+U+rVV10 single point, 8 runs (12 atoms): from 7 s (18 k-points, spin-polarised, light settings) to 20 s (18 k-points, spin-polarised) on 4 vCPUs, summing to 81 s.", "Our DFT code, r²SCAN+U+rVV10 single point, 19 runs (spin-polarised, light settings): from 5 s (24 atoms, 9 k-points) to 19 s (24 atoms, 24 k-points) on 16 vCPUs, summing to 3.2 min.", "Our DFT code, r²SCAN+U+rVV10 relaxation, 6 runs (spin-polarised): from 10 s (12 atoms, 24 k-points, 2 steps) to 2.5 min (24 atoms, 64 k-points, 8 steps) on 16 vCPUs (Intel Xeon), summing to 5.6 min.", "Our DFT code, r²SCAN+U+rVV10 single point with band energies, 4 runs (24 atoms, spin-polarised): from 24 s (8 k-points, bands at 15 k-points) to 3.0 min (64 k-points, bands at 83 k-points) on 16 vCPUs (Intel Xeon), summing to 6.2 min.", "Our DFT code, r²SCAN+U+rVV10+SOC single point with band energies (24 atoms, 8 k-points, bands at 15 k-points): 87 s on 16 vCPUs (Intel Xeon).", "Together these used 4.5 vCPU-hours."]}}